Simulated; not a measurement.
{"formula": "Na2CeSnSe4", "space_group": "P2/m", "property": "a calculation that gave no result", "of": {"calculation": "magnetocrystalline anisotropy", "settings": {"functional": "r2SCAN", "self-consistent": false}}, "method": {"name": "magnetocrystalline anisotropy, for the crystal as relaxed in r²SCAN+rVV10", "program": "dft"}, "notes": ["The remaining notes are on the crystal's structure and ground state.", "r²SCAN leaves the 4f electron of trivalent Ce at the Fermi level, which can make an insulator a metal. A partly filled 4f shell has several states in r²SCAN, and a calculation can end in one that is up to 0.1 eV per atom above the lowest.", "r²SCAN+rVV10 can give a metal moments that are too large, or that the real one lacks, and can choose the wrong order."], "caution": "The crystal's structure or ground state is in some doubt; see the notes after the results.", "structure": {"cell": {"a": 7.273, "b": 4.171, "c": 7.288, "beta": 109.19}, "sites": [["Na", "1a", 0, 0, 0], ["Na", "1f", 0, 0.5, 0.5], ["Ce", "1e", 0.5, 0.5, 0], ["Sn", "1g", 0.5, 0, 0.5], ["Se", "2m", 0.2625, 0, 0.7498], ["Se", "2n", 0.2639, 0.5, 0.2569]], "relaxed_in": "r²SCAN+rVV10", "starting_structure": "a calculated one from the Alexandria database"}, "ground_state": {"method": "r²SCAN+rVV10", "program": "dft", "energy_above_hull_meV_per_atom": 30, "magnetic_order": "ferromagnetic", "kind_of_order_is_decided_in_this_method": false}, "notes_on_the_results": {"notes": ["The anisotropy is not settled, since the spins' response to spin–orbit coupling could not be solved.", "The remaining notes are on the crystal's structure and ground state.", "The magnetic order is undecided, since the lowest states are too close to rank with confidence."]}, "run_times": {"this_calculation": ["r²SCAN single point with force-theorem magnetic anisotropy, stopped by an error (8 atoms, 225 k-points, spin-polarised): 80 s on 16 vCPUs (Intel Xeon)."]}}